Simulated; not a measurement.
{"formula": "YbCo4P12", "space_group": "Im-3", "property": "relaxed structure and formation energy", "method": {"name": "r²SCAN", "program": "dft", "known_error": "On magnetic metals in our tests, it missed measured formation enthalpies by 0.08 eV per atom and volumes by 2% on average."}, "notes": ["A learned potential took the relaxation's first steps, and DFT finished it. No distortion of lower symmetry was looked for, except any that an order of spins or orbitals brings, so the crystal may be unstable against one.", "The values with spin–orbit coupling rest on a further run, with no atom moved and the spins started along c. All the others leave it out.", "The hull is built from a list of measured and predicted phases of these elements, in the same method. Most of those were relaxed by a learned potential and then loosely by DFT, which in a few left the potential's cell as it was.", "In our tests the cohesive energies of 22 transition metals missed by 0.4 eV per atom on average, and a compound carries its elements' errors in proportion.", "The states at the Fermi level are averaged over about 0.1 eV.", "The formation energy is relative to fcc Yb, ferromagnetic fcc Co (lower in r²SCAN than its usual form) and black P (measured enthalpies usually start from red P or else from white P, which lies higher).", "Our list of phases has no other structure of this formula, so none was compared.", "r²SCAN binds trivalent Yb too weakly, by about 0.6 eV for each Yb atom beyond its usual error, and divalent YbCl₂ by 0.4, in our tests against measurement. It also puts Yb's filled 4f levels too high, which narrows the gap of a compound of divalent Yb or closes it. r²SCAN puts the magnetic metals Cr, Fe and Co too low in energy beside many of their compounds, so one that has been made can seem unstable, most of all where that element is among its competing phases. In our tests, the formation energies of CoSb, Co₂P, Zr₂Co, HfCo₂, FeGe, FeSi and Cr₃Si lay about 0.1 to 0.2 eV per atom above measured ones, but those of Pt's alloys with Cr or Fe (CrPt₃, FePt, FePt₃ and Fe₃Pt) lay about as far below."], "caution": "Some of these results are doubtful; see the notes after them.", "values": {"formation_energy_eV_per_atom": -0.556, "energy_above_hull_meV_per_atom": 69, "cohesive_energy_eV_per_atom": 4.18, "band_gap_eV": 0.0, "states_at_fermi_level_per_eV_per_atom": 0.47, "unenhanced_sommerfeld_coefficient_mJ_per_K2_per_mol_of_atoms": 1.12, "density_g_per_cm3": 5.55, "volume_Å3_per_atom": 13.73, "magnetic_order": "ferromagnetic", "kind_of_order_is_decided_in_this_method": false, "net_moment_μB_per_formula_unit": 0.91, "formation_energy_with_spin_orbit_eV_per_atom": -0.553, "band_gap_with_spin_orbit_eV": 0.0, "dimensions_of_bonding": 3, "is_polar": false, "nearest_neighbours_Å": {"Co–P": 2.24, "Yb–P": 2.96}, "neighbours": {"Yb": "12 P at 2.96 Å [distorted YbP₁₂ icosahedron]", "Co": "6 P at 2.24 Å [CoP₆ octahedron, angles 83 to 97°]", "P": "2 Co at 2.24 Å, 2 P at 2.29 Å and 1 Yb at 2.96 Å"}, "shortest_distances_of_other_pairs_Å": {"Yb–Co": 3.36, "Co–Co": 3.88}, "lowest_mixture_of_other_formulas": [{"formula": "CoP3", "space_group": "Im-3", "share_of_atoms": 0.847, "formation_energy_eV_per_atom": -0.511, "structure_is_from": "the Materials Project"}, {"formula": "YbP", "space_group": "Fm-3m", "share_of_atoms": 0.094, "formation_energy_eV_per_atom": -1.438, "structure_is_from": "the Materials Project"}, {"formula": "YbCo2P2", "space_group": "I4/mmm", "share_of_atoms": 0.059, "formation_energy_eV_per_atom": -0.972, "structure_is_by_analogy": true}], "energy_above_that_mixture_meV_per_atom": 69}, "structure": {"cell": {"a": 7.757}, "sites": [["Yb", "2a", 0, 0, 0], ["Co", "8c", 0.25, 0.25, 0.25], ["P", "24g", 0, 0.1474, 0.3526]], "relaxed_in": "r²SCAN", "before_relaxation": {"source": "a calculated one from the Materials Project", "space_group": "Im-3", "cell": {"a": 7.77}, "sites": [["Yb", "2a", 0, 0, 0], ["Co", "8c", 0.25, 0.25, 0.25], ["P", "24g", 0, 0.1484, 0.3534]]}}, "notes_on_the_results": {"notes": ["Through its 12 P, Yb shares faces with 8 Co. Through its 6 P, Co shares faces with 2 Yb, and corners with 6 Co (Co–P–Co 120°).", "The relaxed crystal is itself among the listed phases, one from the Materials Project, and the Materials Project or the COD lists a sample in its space group.", "The magnetic order is undecided, since the lowest states are too close to rank with confidence. DFT often gives a metal weak moments that the real one lacks, so this one's may not be real.", "Its states at the Fermi level have no value with spin–orbit coupling, since the ground state and the further runs with it and without it don't all have the same net moment, which may or may not be the coupling's doing."]}, "run_times": {"relaxation_and_ground_state": ["r²SCAN single point, 4 runs (17 atoms): from 14 s (6×6×6 k-mesh, light settings) to 44 s (6×6×6 k-mesh, spin-polarised, light settings) on 4 vCPUs (AMD EPYC), summing to 1.9 min.", "r²SCAN single point, 5 runs (spin-polarised): from 19 s (17 atoms, 6×6×6 k-mesh, light settings) to 73 s (34 atoms, 108 k-points, light settings) on 16 vCPUs (AMD EPYC), summing to 3.5 min.", "r²SCAN relaxation (17 atoms, 6×6×6 k-mesh, spin-polarised, 6 steps): 69 s on 16 vCPUs (AMD EPYC).", "r²SCAN single point with band energies (17 atoms, 8×8×8 k-mesh, bands at 57 k-points, spin-polarised): 37 s on 16 vCPUs (AMD EPYC).", "r²SCAN single point with density of states, 2 runs (17 atoms, 5×5×5 k-mesh, 10×10×10 k-mesh for the density of states, spin-polarised): 28 to 33 s each on 16 vCPUs (AMD EPYC).", "r²SCAN+SOC single point with density of states (17 atoms, 5×5×5 k-mesh, 10×10×10 k-mesh for the density of states): 8.0 min on 16 vCPUs (AMD EPYC).", "Together these used 3.9 vCPU-hours."]}}